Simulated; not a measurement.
{"formula": "MgScNpO6", "space_group": "P-31c", "property": "refractive index and optical absorption", "method": {"name": "r²SCAN with spin–orbit coupling, by independent particles, with the shift that would give HSE06's gap without the coupling, and without excitons, local fields or phonons", "program": "dft", "known_error": "In our tests it missed 15 measured gaps of compounds of Tl, Pb or Bi by 0.4 eV on average, mostly too low, and eight refractive indices were 4% too high."}, "notes": ["Each transition is smeared by 0.1 eV, which limits how well an onset is placed.", "The remaining notes are on the crystal's structure and ground state.", "Where empty 5f levels set the gap, that in r²SCAN can be far narrower than a hybrid functional's, and we haven't tested it against measurement.", "With spin–orbit coupling a gap in r²SCAN is usually too narrow, so it needn't be nearer the real one than the gap without."], "caution": "Some of these results are doubtful; see the notes after them.", "values": {"refractive_index_at_long_wavelengths": 2.2, "electronic_permittivity": 4.85, "refractive_index_at_589_nm": 2.32, "refractive_index_at_589_nm_by_polarisation": {"across c": 2.36, "along c": 2.24}, "birefringence_at_long_wavelengths": 0.099, "birefringence_at_589_nm": 0.117, "abbe_number": null, "onset_of_direct_absorption_at_1_per_μm_eV": 2.64, "onset_above_band_gap_eV": 0.01, "onset_of_direct_absorption_at_10_per_μm_eV": 3.94, "direct_absorption_at_589_nm_per_μm": 0, "efficiency_of_an_ideal_solar_cell_0.5_μm_thick_by_direct_absorption_percent": 9.7}, "structure": {"cell": {"a": 5.262, "c": 9.084}, "sites": [["Mg", "2c", "1/3", "2/3", 0.25], ["Sc", "2b", 0, 0, 0], ["Np", "2d", "2/3", "1/3", 0.25], ["O", "12i", 0.0099, 0.3432, 0.6319]], "relaxed_in": "r²SCAN", "starting_structure": "a calculated one from the Alexandria database"}, "ground_state": {"method": "r²SCAN", "program": "dft", "energy_above_hull_meV_per_atom": 100, "magnetic_order": "none"}, "notes_on_the_results": {"notes": ["Every transition is moved up by 1.68 eV, which without the coupling would make the least direct gap 2.85 eV, as in HSE06. The coupling narrows r²SCAN's least direct gap by 0.23 eV, to 0.95 eV, which the shift makes 2.62 eV. It narrows r²SCAN's band gap by 0.23 eV, and the same change turns the 2.85 eV in HSE06 into 2.62 eV.", "The polarisations' onsets lie close together: their spread, from where one reaches 1 per μm to where all do, is 0.05 eV.", "Up to 10 eV, the mean ε₂, smoothed by 0.1 eV, has peaks of 1.2 at 2.9 eV, 5.4 at 4.9 eV, 6.9 at 7.4 eV and 5.3 at 9.2 eV.", "The mean index rises by 0.1582 from 656 to 486 nm, for an Abbe number of 8.3, which doesn't count, since the crystal absorbs at or near those wavelengths.", "Sunlight (AM1.5G) offers 4.8 mA/cm² above the band gap of 2.62 eV, of which a film 500 nm thick on a mirror, with no reflection at its front, absorbs 4.5. With only the radiative loss of a perfect absorber with that gap, a film's efficiency would be 9.7%. That is as uncertain as the absorption near the edge.", "Without the coupling, by the same functional and shift, absorption would reach 1 per μm at 2.91 eV, which is 0.06 eV above its band gap of 2.85 eV; the index at 589 nm would be 2.30; the Abbe number would be 14.5; a film's efficiency would be 5.4%.", "With an empty 5f shell, the real absorption can begin far under HSE06's gap. UO₃'s begins about 1 eV under it (Wei et al., Chem. Sci. 16, 6744, 2025), and uranyl salts absorb from 2.5 eV (Skrodzki et al., Sci. Rep. 8, 11629, 2018), though our HSE06 gives UO₂F₂ a gap of 5.0 eV. The shift exceeds the unshifted direct gap with the coupling, so the strength of the absorption near the edge is uncertain. r²SCAN misplaces the f levels of Np, so the transitions from or to them are unreliable."]}, "run_times": {"this_property": ["r²SCAN single point (18 atoms, 48 k-points): 18 s on 4 vCPUs (Intel Xeon).", "HSE06 single point with band energies (18 atoms, 75 k-points, bands at 3 k-points): 91 s on 16 vCPUs (Intel Xeon).", "r²SCAN+SOC single point with band energies (18 atoms, 48 k-points, with a search for the band edges over many further k-points): 1.9 min on 16 vCPUs (Intel Xeon).", "r²SCAN+SOC single point with independent-particle optics (18 atoms, 196 k-points, 5,292-point k-mesh for the optics, 168 empty bands): 61 min on 32 vCPUs (Intel Xeon).", "r²SCAN single point with independent-particle optics (18 atoms, 196 k-points, 5,292-point k-mesh for the optics, 84 empty bands): 7.2 min on 16 vCPUs (Intel Xeon).", "r²SCAN single point with independent-particle optics (18 atoms, 75 k-points, 84 empty bands, k·p interpolation between the k-points): 12 min on 4 vCPUs (Intel Xeon).", "Together these used 36 vCPU-hours."]}}